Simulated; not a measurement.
{"step": "CH3NC* → CH2NC* + H*", "face": "Mo₅Si₃(110)", "about": "Part of a network of reactions for the thermal atomic layer deposition of Mo5Si3 on itself. The slab was cut from the crystal at rev-vdW-DF2's lattice (a = 9.661, c = 4.905 Å), and is 6.8 Å thick, with its lowest 39% of atoms held and Si outermost. In rev-vdW-DF2 it had the lowest surface energy of 18 endings of 3 low-index faces that aren't polar, each in its smallest cell, at chemical potentials midway between those of the film's equilibria with its two neighbouring solids. In rev-vdW-DF2's tests of this slab with Cl, CO and an adatom, a finer k-mesh than the energies' moved an energy of adsorption by up to 0.01 eV (0.7%), a wider cell (where the site was the same) by 0.010 eV (0.5%), and more held layers by 0.11 eV (5.8%), where the percentages are of those energies' mean size.", "method": "Plane-wave PAW DFT in our DFT code. rev-vdW-DF2 made the structures and vibrations, from starts that learned potentials proposed, and r²SCAN+rVV10, optB88-vdW and RPBE are single points on those structures. optB88-vdW is close kin to rev-vdW-DF2, so their agreement shows little, and RPBE has no dispersion, so it binds large fragments too weakly. A star marks what is adsorbed. Each fragment is alone in its cell on a clean face, where a film that grows is crowded and rough. Energies are electronic, with no zero-point energy unless they say so. The slab is Mo30Si24, with its lowest 21 atoms held, in a cell of 1.01 nm² by 25 Å, with a dipole correction. Its k-mesh is 2×2 shifted for structures and 3×3 for energies, which are extrapolated from a Gaussian smearing of 0.2 eV. Each energy had a search for lower electronic states. rev-vdW-DF2's also tested for a magnet, and the other methods have spin only where it found one. Wavenumbers are with the slab held still, so by the reduced mass the stretch of a bond to one of its atoms is too low, by up to about half where that atom is much the lighter. Reactants and products are each at their lowest found, and apart, from runs that aren't among those timed here. Atoms count as bonded within 1.22 times the sum of their covalent radii plus 0.1 Å, and hollows of different stacking aren't told apart.", "search": "The learned potential PET-MAD began 18 scans and 40 guesses with the bonds half made, and refined the lowest, which it also tried at 24 other places. Another learned potential climbed from 32 copies of the lowest tops. DFT tried 4 of the lowest paths, and a lower one may exist. Moves between sites and conformers are taken to be faster than the step. One calculator jumped between all these structures, which is the likely cause of any warning on its trajectory's energy.", "known_errors": ["Against 15 barriers of small molecules on Ru, Rh, Ir and NiAl, derived from measurements (three are those of functionals that match molecular beams, one of them RPBE), the mean absolute error was 0.41 eV (46% of the mean size) in rev-vdW-DF2, 0.50 (55%) in r²SCAN+rVV10, 0.35 (39%) in optB88-vdW and 0.16 (18%) in RPBE. On average rev-vdW-DF2 put the 7 from the gas 0.56 eV (77%) too low, the 5 splittings on the surface 0.29 eV (31%) too low and the 3 recombinations 0.28 eV (22%) too high. In rev-vdW-DF2, 29 differences between them of over 0.2 eV (0.87 on average) were 58% off, and 86% had the right sign. So rev-vdW-DF2 missed our pass mark (0.2 eV and 25%, with differences under 50% off and 85% right in sign). RPBE met it. Trends between faces are barely tested. No measured case had a halogen, a precursor or a large ligand, or was on Mo or a silicide.", "A random 162 steps were searched again on PET-MAD alone, about three times as hard and from another seed. In rev-vdW-DF2 its top was over 0.1 eV lower (about 14% of a typical barrier) in 24, and that much higher in 11. Only 10 of the lower ones were converged saddles that lead to the products, and those were at most 0.5 eV lower.", "As a test of the program alone, VASP made r²SCAN+rVV10 single points on the same structures for 1099 steps of smaller fragments without spin. Its barriers differed from our DFT code's by a mean 0.004 eV (0.6% of their mean size), and by at most 0.03."], "outcome": "The top is a saddle that was converged on DFT's forces, with a negative curvature along its mode. DFT relaxations from its two sides gave the structures before and after it. Those could stop at 0.05 eV/Å, so either may be a shelf and no true minimum.", "top_above_the_reactants_eV": {"rev-vdW-DF2": 0.86, "r²SCAN+rVV10": 0.94, "optB88-vdW": 0.87, "RPBE": 0.84, "range": "0.10 eV, 11% of their mean size (0.08 eV without RPBE)"}, "reaction_energy_eV": {"rev-vdW-DF2": 0.05, "r²SCAN+rVV10": 0.1, "optB88-vdW": 0.05, "RPBE": -0.07, "range": "0.17 eV, of values near zero (0.05 eV without RPBE)", "signs": "differ, but only by RPBE's"}, "rates": {"about": "By transition-state theory, at kT/h over the highest in free energy of the top and the two sides, with no tunnelling, diffusion or count of equivalent paths. Where two fragments meet, a constant is per site, and is to be multiplied by both coverages. The adsorbate's atoms vibrate harmonically on a rigid slab, with imaginary modes and those under 50 cm⁻¹ raised to that, which understates the entropy of what is loosely bound.", "°C": [200, 300, 400], "forward": {"rev-vdW-DF2_zero_point_change_to_the_top_eV": -0.18, "rev-vdW-DF2_prefactor_over_the_top_at_300_°C_per_s": "1.5e+12", "log10_rate_constant_per_s": {"rev-vdW-DF2": [4.9, 6.2, 7.1], "r²SCAN+rVV10": [4.0, 5.4, 6.5], "optB88-vdW": [4.8, 6.1, 7.1], "RPBE": [5.0, 6.3, 7.2], "range": [1.0, 0.9, 0.7], "range_without_RPBE": [0.9, 0.8, 0.6]}}, "backward": {"rev-vdW-DF2_zero_point_change_to_the_top_eV": -0.04, "rev-vdW-DF2_prefactor_over_the_top_at_300_°C_per_s": "1.7e+12", "log10_rate_constant_per_s": {"rev-vdW-DF2": [4.1, 5.5, 6.5], "r²SCAN+rVV10": [3.6, 5.1, 6.2], "optB88-vdW": [3.9, 5.4, 6.4], "RPBE": [2.9, 4.5, 5.7], "range": [1.2, 1.0, 0.8], "range_without_RPBE": [0.5, 0.4, 0.3]}}}, "in_rev-vdW-DF2": {"apart": {"CH3NC*": "C to 2 Mo; N to 1 Mo", "CH2NC*": "C to 2 Mo", "H*": "H to 2 Mo"}, "along_the_path": {"before": {"eV_against_the_top_on_the_structures_mesh": -0.72, "parting_C3–H4_Å": 1.11, "bonded": "C to 2 Mo"}, "top": {"eV_against_the_top_on_the_structures_mesh": 0.0, "parting_C3–H4_Å": 1.66, "bonded": "C to 2 Mo; H to 1 Si"}, "after": {"eV_against_the_top_on_the_structures_mesh": -0.4, "parting_C3–H4_Å": 3.58, "bonded": "C to 2 Mo; H to 1 Si"}}, "at_the_top": {"bonds_to_the_slab_Å": {"C1–Mo(s)": [2.07, 2.2], "H4–Si(s)": [1.65]}, "own_bonds_Å": {"C1–N2": 1.24, "N2–C3": 1.31, "C3–H5": 1.1, "C3–H6": 1.09}, "bader_charge_e": -0.85, "bader_charges_e": {"C1": 0.21, "N2": -1.36, "C3": 0.52, "H4": -0.35, "H5": 0.07, "H6": 0.06}, "work_function_eV": {"clean": 4.92, "with_it": 4.45}, "d_band_centre_of_the_bonded_atoms_when_clean_eV": -0.32, "largest_move_of_a_slab_atom_Å": 0.2, "wavenumbers_cm-1": "755i 72 137 219 324 370 406 439 607 889 918 1106 1149 1245 1444 1781 2980 3081", "structure_Å": "C1 0.00 0.00 0.72; N2 -0.52 -0.21 1.82; C3 -1.58 -0.36 2.58; H4 -2.53 -1.34 1.63; H5 -2.33 0.44 2.59; H6 -1.48 -0.96 3.49; Mo(s) 1.13 0.80 -0.82; Mo(s) -0.65 -1.20 -1.01; Si(s) -2.95 -1.82 0.11"}}, "run_times": ["a search for a fragment's poses with the learned potential PET-MAD (60 atoms): 383 s on 16 vCPUs (AMD EPYC).", "a search for a step's saddles with the learned potential PET-MAD (60 atoms): 890 s on 16 vCPUs (AMD EPYC).", "rev-vdW-DF2 search for a saddle and its ends in our DFT code, with the learned potential PET-MAD choosing the steps, 2 runs (60 atoms): 455 to 703 s each on 16 vCPUs (AMD EPYC).", "rev-vdW-DF2 relaxation of a slab in our DFT code (54 atoms): 20 s on 16 vCPUs (AMD EPYC).", "rev-vdW-DF2 single point on a slab in our DFT code, with a search for lower electronic states, 3 runs (54 to 60 atoms): 17 to 269 s each on 16 vCPUs (AMD EPYC, Intel Xeon).", "r²SCAN+rVV10 single point on a slab in our DFT code, with a search for lower electronic states, 2 runs (54 to 60 atoms): 51 to 75 s each on 16 vCPUs (AMD EPYC).", "optB88-vdW single point on a slab in our DFT code, with a search for lower electronic states, 2 runs (54 to 60 atoms): 41 to 43 s each on 16 vCPUs (AMD EPYC, Intel Xeon).", "RPBE single point on a slab in our DFT code, with a search for lower electronic states, 2 runs (54 to 60 atoms): 30 to 41 s each on 16 vCPUs (AMD EPYC, Intel Xeon).", "searches for saddles and their ends with a learned potential, and not DFT (60 atoms): 19 s on one shared H100.", "rev-vdW-DF2 force constants of an adsorbate by finite differences in our DFT code (60 atoms): 466 s on 16 vCPUs (AMD EPYC)."]}